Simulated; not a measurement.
{"formula": "YPd2Sn", "space_group": "Fm-3m", "property": "dilute substitutional solute", "of": {"solute": "Si"}, "method": {"name": "r²SCAN supercell, relaxed in a fixed cell and corrected for its strain", "program": "dft", "known_error": "In pure non-magnetic metals, plain r²SCAN missed 22 measured heats of solution by 0.13 eV on average and up to 0.5, 32 changes of volume by 0.6 Å³ and up to 3.8, with transition metals' the worst, and 18 bindings with a vacancy by 0.07 eV and up to 0.2, and all three heats at saturation were 0.3 to 0.7 eV too high; no compound was checked."}, "notes": ["One atom of Si took the place of one of Y or Sn or Pd in a supercell of 48 atoms that repeats every 9.5 Å, and the atoms were relaxed in the fixed cell. Each of three unlike sites was calculated.", "The values leave out spin–orbit coupling.", "The remaining notes are on the crystal's structure and ground state.", "A real form can lie above another if it is made at high pressure or temperature. DFT can also misrank two forms, as r²SCAN puts rutile above anatase, and hcp Co above bcc."], "caution": "The crystal's structure or ground state is in some doubt; see the notes after the results.", "structure": {"cell": {"a": 6.752}, "sites": [["Y", "4a", 0, 0, 0], ["Pd", "8c", 0.25, 0.25, 0.25], ["Sn", "4b", 0.5, 0.5, 0.5]], "relaxed_in": "r²SCAN", "starting_structure": "a measured one from the Crystallography Open Database"}, "values": {"heat_of_solution_from_its_element_eV": null, "heat_of_solution_at_saturation_eV": null, "change_of_volume_Å3_per_solute_atom": null}, "ground_state": {"method": "r²SCAN", "program": "dft", "energy_above_hull_meV_per_atom": 27, "magnetic_order": "none"}, "notes_on_the_results": {"notes": ["With the Si on Sn, a check fails. Of the 23 atoms over 5.6 Å away, it moves 5 by more than the 0.5 Å that is allowed. The largest such move is Y's 0.68 Å, so the supercell may be too small for it, or the crystal unstable. With the Si on Pd, a check fails. Of the 23 atoms over 5.6 Å away, it moves 1 by more than the 0.5 Å that is allowed. The largest such move is Pd's 0.63 Å, so the supercell may be too small for it, or the crystal unstable. So the numbers below are only as calculated, and none counts as a value.", "Its heat of solution on Y is −0.32 eV, counted from Si (space group Fd-3m), so dissolving it gives off heat. That is for the growth of the host that favours the solute most, with a chemical potential, counted from the element at 0 K, of −1.80 eV for Y, in equilibrium with solid Y₃Pd₇Sn₃ (structure by analogy), solid YPdSn from the Materials Project and solid Y₁₃Pd₄₀Sn₃₁ from the Materials Project. The heat would be −0.30 eV on Sn and 0.60 eV on Pd, in the growth that favours each. So those differences needn't be site preferences. The Si prefers the site of Y to that of Sn by 0.08 eV where the host is grown poorest in Y or Pd, and the site of Sn to that of Y by 0.04 eV where it is poorest in Sn. At saturation the heat on Y is 1.33 eV, with chemical potentials, counted from the elements at 0 K, of −1.65 eV for Si and −1.80 eV for Y, in equilibrium with solid Y₃Pd₇Sn₃ (structure by analogy), solid YPdSn from the Materials Project, solid Y₄Pd₁₂Si (structure by analogy) and solid Y₁₃Pd₄₀Sn₃₁ from the Materials Project. That heat depends on how stable solid Y₃Pd₇Sn₃ and solid Y₄Pd₁₂Si really are, for which only a predicted structure was used. The higher the heat at saturation, the less dissolves.", "With the Si on Y, relaxing moves the nearest atoms: 8 Pd by 0.46 Å inwards; 6 Sn by 0.14 Å outwards. The Si stays on the site, and as nearest neighbours has 8 Pd at 2.46 Å and 6 Sn at 3.52 Å. By the cell's stress and the host's bulk modulus, each atom of Si would shrink the crystal by 5.7 Å³, or 30% of a mean atom's volume. One Sn lies 7.5 Å away, about as far as the supercell reaches, yet its bond to one Y, which is 4.8 Å from the defect, goes from 3.38 to 3.48 Å. So the distortion may be that of the defect and its copies together, and a lone one's may differ. This state has no moments, and no run started with one on the solute.", "No site between the atoms was calculated. Each cell was relaxed again after the Si had been pushed 0.3 Å off its place, so that no symmetry could hold it. That lowered the cell's energy by 0.23 eV for the lone Si on Sn and 0.52 eV for the lone Si on Pd, and the results above are for those forms. A lower form may still have been missed. Zero-point motion and the entropy of vibrations are left out.", "The remaining notes are on the crystal's structure and ground state.", "The crystal lies 27 meV per atom above another structure of this formula, one built by analogy with a form of YPt₂Sn, in space group P6_3/mmc."]}, "run_times": {"this_property": ["Choice of a supercell: 2 s on 16 vCPUs (AMD EPYC).", "r²SCAN single point (4 atoms, 12×12×12 k-mesh): 5 s on 4 vCPUs (AMD EPYC 9R45).", "r²SCAN single point, 2 runs (4 atoms, 12×12×12 k-mesh): 7 s each on 4 vCPUs (AMD EPYC).", "r²SCAN single point, 10 runs (48 atoms): from 25 s (18 k-points, spin-polarised) to 2.8 min (144 k-points) on 16 vCPUs (AMD EPYC), summing to 14 min.", "r²SCAN relaxation in a fixed cell, 11 runs (48 atoms, 18 k-points): from 23 s (4 steps) to 2.1 min (9 steps) on 16 vCPUs (AMD EPYC), summing to 13 min.", "Together these used 7.3 vCPU-hours.", "Its runs, timed or not, include those on the perfect crystal, but not any shared ones behind its elements' energies and its competing phases."]}}